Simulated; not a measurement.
{"formula": "C8H20Cl4N2Pb", "space_group": "P2_1/c", "property": "point defect", "of": {"defect": "O on Cl's site", "site": ["Cl", "4e", 0.2253, 0.0748, 0.1506]}, "method": {"name": "r²SCAN+rVV10 supercell at one k-point, searched from several starting structures in PBEsol, relaxed in VASP, given its energies by single points in our DFT code, corrected for its size, and set against HSE06's band edges", "program": "VASP 6.6.1 for the supercells' structures, with our DFT code for their energies, our DFT code for the band edges and the permittivity, and pydefect 0.10.1 for the correction", "known_error": "Twenty-four acceptors' levels were 0.26 eV from measured ones on average, and mostly too deep, and localised holes were up to 0.8 eV too deep; formation energies were 0.5 eV off for Schottky and Frenkel pairs, nearly all in halides, and a like calculation of neutral oxygen vacancies was 0.8 eV off. All those tests but the oxygen vacancies' had VASP's energies for the supercells, and not our DFT code's. The cells weren't relaxed again in our DFT code, which would usually change the energies only slightly. A capture's relaxation and emission peak are more sensitive to that."}, "notes": ["Only the nearest neighbours are listed, so longer bonds may be left out. In such a compound of Pb, HSE06's gap may be too wide as well as too narrow, and the levels' depths err with it. The edges' error also passes into the formation energies of charged states, and of those with a shallow or localised carrier.", "The remaining notes are on the crystal's structure and ground state.", "Without spin–orbit coupling, the gap in r²SCAN+rVV10 of a halide of Tl or Pb is typically about 10% too narrow.", "With spin–orbit coupling a gap in r²SCAN+rVV10 is usually too narrow, so it needn't be nearer the real one than the gap without."], "caution": "Some of these results are doubtful; see the notes after them.", "structure": {"cell": {"a": 12.918, "b": 7.61, "c": 8.031, "beta": 107.19}, "sites": [["N", "4e", 0.1915, 0.0264, 0.5289], ["H", "4e", 0.1252, 0.5235, 0.059], ["H", "4e", 0.178, 0.0255, 0.3956], ["H", "4e", 0.2014, 0.157, 0.5683], ["H", "4e", 0.2682, 0.7165, 0.0946], ["H", "4e", 0.3298, 0.618, 0.4059], ["H", "4e", 0.3404, 0.1006, 0.8361], ["H", "4e", 0.3945, 0.1088, 0.5394], ["H", "4e", 0.4118, 0.6057, 0.9652], ["H", "4e", 0.481, 0.7075, 0.2789], ["H", "4e", 0.4739, 0.5117, 0.6758], ["Pb", "2a", 0, 0, 0], ["C", "4e", 0.2898, 0.5778, 0.1153], ["C", "4e", 0.3492, 0.5379, 0.307], ["C", "4e", 0.3933, 0.5314, 0.0687], ["C", "4e", 0.4562, 0.57, 0.2614], ["Cl", "4e", 0.0433, 0.6917, 0.2179], ["Cl", "4e", 0.2253, 0.0748, 0.1506]], "relaxed_in": "r²SCAN+rVV10", "starting_structure": "a measured one from the Crystallography Open Database"}, "values": {"host_band_gap_eV": 3.9, "stable_charges": [0, -1], "further_charges_may_be_stable": true, "transition_levels": [{"charges": "0/-1", "above_valence_band_eV": 0.95, "below_conduction_band_eV": 2.94, "kind": "hole localised at the defect"}], "formation_energy_with_fermi_level_at_valence_band_top_eV": {"+1": 2.71, "0": 2.08, "-1": 3.04}, "formation_energy_with_fermi_level_in_mid_gap_eV": 1.09, "growth_for_these_energies": {"chemical_potentials_from_elements_at_0_K_eV": {"O": -2.56, "Cl": -1.92}, "in_equilibrium_with": ["the phases into which the crystal would decompose, in its place", "elemental C", "N₂ gas at 1000 K and 1 bar", "solid CH₄ from the Materials Project", "solid NH₄Cl from the Materials Project", "solid H₂O from the Materials Project"]}, "unpaired_electrons": {"0": 1, "-1": 0}, "capture_of_a_carrier": {"charge_before": 0, "captures": "electron", "zero_phonon_line_eV": 2.94, "relaxation_energy_eV": 1.73, "mean_phonon_energy_meV": 80, "huang_rhys_factor": null, "classical_barrier_to_nonradiative_capture_eV": 0.21, "emission_peak_if_radiative_eV": 1.21, "emission_width_at_300_K_eV": 0.92}}, "ground_state": {"method": "r²SCAN+rVV10", "program": "our DFT code", "energy_above_hull_meV_per_atom": 116, "magnetic_order": "none"}, "notes_on_the_results": {"notes": ["By its imaginary polar vibration the perfect crystal would distort at 0 K, and these numbers are for the undistorted form.", "Charges from +1 to −1 were calculated, in a supercell of 140 atoms whose images lie 11.1 Å apart. There, at one mean-value k-point, away from Γ, VASP relaxed eleven defect structures with PBEsol, and then, with r²SCAN+rVV10, the best at each charge that the defect held. A relaxation stops, often at its first step in the second functional, once it is predicted to gain under 4 meV more in the first or 8 meV in the second, and that gain is counted. One that runs out of steps may have up to 50 meV left. The size correction (after Kumagai and Oba) uses a static permittivity taken as 4.4 to 8.5 by axis. In our DFT code's perturbation theory with r²SCAN a polar vibration is imaginary, at 24i cm⁻¹, so the crystal has no static permittivity of its own, and that vibration is taken as real and very soft. Of two sites it is on the one that is lowest at a charge of −1, by 0.21 eV in PBEsol. Its other charges were started only there, and on another site its levels may differ.", "Aligned by the mean electrostatic potential, HSE06's valence-band top lies 0.28 eV below r²SCAN+rVV10's, and its conduction-band bottom 0.18 eV above r²SCAN+rVV10's, whose gap is 3.44 eV with the supercell's settings. These values leave out spin–orbit coupling, which narrows the ground state's gap by 0.84 eV. Unless it is said below, a deep level stays put while those edges move, so its depth changes by that edge's shift.", "The formation energies and levels are from single points in our DFT code with r²SCAN+rVV10, at the same k-point, on the structures that VASP relaxed: the perfect cell's and the defect's at charges of +1, 0 and −1, and also as the trapped hole distorts it. The elements' energies are our DFT code's too, as the chemical potentials are. The structures, the spins, the orbitals that decide which states count and the relaxation that follows a capture are VASP's. So are r²SCAN's own gap and band edges above, and the energy by which the perfect crystal traps a carrier, which therefore compares only roughly with the energies here.", "At the level (0/−1) the hole is localised on and around one O (one with 2 H and 1 Pb neighbours). Its energy is taken from the orbital that it empties, in the distorted cell with that orbital filled, since r²SCAN would spread it out, and moves with the valence-band top from r²SCAN to HSE06. It isn't known whether the defect can turn positive, since no starting structure put a second hole into the first one's distortion.", "At a charge of −1, it has 2 H at 1.03 Å, where Cl had 2 H at 2.14 to 2.26 Å, and lies 0.5 Å off the site, and 2 H atoms have moved 1.0 to 1.2 Å towards the defect's site. At a charge of 0 the defect has the localised hole. 44% of its orbital is on one O, with 27% on one Pb and 17% on one Cl, up to 4.9 Å away. The O's 2 bonds to H, of 1.03 Å, lengthen by between 0.50 and 0.55 Å, and its bond to Pb, of 2.42 Å, shortens by 0.30 Å. Two other bonds of 1.67 Å, each between one H and one N, shorten by 0.57 Å.", "At a charge of +1 it or the atoms near it can rearrange, but the best such structure that was found misses being stable by 0.63 eV where it comes nearest: it has 1 Cl at 1.67 Å and 1 H at 1.70 Å, where Cl had 2 H at 2.14 to 2.26 Å (of which 1 H is now 4.55 Å away), and lies 2.6 Å off the site, and 3 H atoms have moved 0.8 to 0.9 Å off their sites.", "By these energies the crystal can't form from Cl₂, H₂ and N₂ at 1000 K and 1 bar (−1.20 eV for Cl, −0.71 eV for H and −1.03 eV for N), so, of the growths that its competing phases allow, the one that needs the least of those gases is taken, whether or not it is the best. These energies put the crystal 116 meV per atom above its competing phases of other formulas, so it is taken as level with them, which narrows the chemical potentials' range or fixes them.", "At a charge of 0 the defect can capture an electron from the conduction-band bottom, which frees 2.94 eV. The atoms then move, by 5.3 amu^½ Å in mass-weighted distance, and give 1.73 eV to phonons, so the emission peaks at 1.21 eV. Of that relaxation, 0.31 eV is the correction for the cell's size, mostly for the ions' polarisation beyond it. The motion and its forces are only those within the cell. By the forces that set off that motion, the phonons' mean energy is 80 meV, and so the Huang–Rhys factor is 22. That makes the band 0.88 eV wide at half its height in the cold, and 0.92 eV at 300 K. The two states' parabolas cross 0.21 eV up, which is the classical barrier to capture without light. Any error in HSE06's gap passes into these energies. Stiff modes rule the phonons' mean energy, and far softer ones the atoms' motion, so that Huang–Rhys factor can't be trusted. The electron is taken from its band's edge, though by this method it first traps itself in this crystal, by 0.25 eV, which would lower the zero-phonon line by as much. In our tests in GaN, this method's emission peaks were 0.15 to 0.9 eV too low.", "At a charge of −1 at least one starting structure didn't settle, or rearranged the whole cell, and is left out.", "By this method a hole also traps itself in the perfect crystal, by perhaps 0.29 eV, so no more than the rest of its depth binds it to the defect.", "With the Fermi level less than 0.86 eV below the conduction-band bottom its energy is below zero, so it would form until it had pushed the Fermi level back. No growth is in equilibrium with so unstable a crystal. Its own atoms' chemical potentials are on average 0.12 eV higher than those that are used, and one element's may be many times that, which would shift the formation energies, but not the levels."]}, "run_times": {"this_property": ["Our DFT code, r²SCAN single point, 2 runs (70 atoms): 8 s (12 k-points) and 20 s (60 k-points) on 16 vCPUs (AMD EPYC).", "Our DFT code, r²SCAN single point with band energies, 2 runs (70 atoms, 12 k-points): 11 s (bands at 10 k-points) and 22 s (bands at 44 k-points) on 16 vCPUs (AMD EPYC).", "Our DFT code, HSE06 single point with band energies (70 atoms, 12 k-points, bands at 1 k-point): 2.5 min on 32 vCPUs (AMD EPYC).", "Our DFT code, r²SCAN single point with band energies (70 atoms, 24 k-points, bands at 4 k-points): 26 s on 16 vCPUs (Intel Xeon).", "Our DFT code, r²SCAN DFPT Γ-point phonons, permittivity and Born charges with their ground state (70 atoms, 12 k-points, further k-points of its own for the field's response): 2.1 min on 16 vCPUs (AMD EPYC).", "pydefect, finite-size charge corrections, 20 runs: 2 to 9 s each on 4 vCPUs, summing to 72 s.", "Our DFT code, r²SCAN+rVV10 single point, 5 runs (140 atoms, 1 k-point): from 74 s (charged cell) to 3.3 min (spin-polarised) on 4 vCPUs (Intel Xeon), summing to 8.5 min.", "Our DFT code, r²SCAN+rVV10 single point with band energies, 2 runs (70 atoms, 24 k-points): 1.8 min (bands at 4 k-points) and 1.9 min (bands at 12 k-points) on 4 vCPUs (Intel Xeon).", "Its runs, timed or not, include those on the perfect crystal, and any on an element, but not those behind its hull of competing phases."]}}